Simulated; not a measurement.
{"material": "amorphous Sb₂₀Ge₁₅Se₆₅", "nominal_atomic_percent": {"Ge": 15.0, "Sb": 20.0, "Se": 65.0}, "how_its_cells_were_made": "A learned potential (a NEP) cooled 6 melts of about 100 atoms (starting temperature 1200 K) at 0.7 K/ps, under 0.3 GPa, and another, PET-MAD, annealed them. VASP, in r²SCAN+rVV10 without spin, then relaxed each glass's atoms and volume at 0 K. The melts were cooled under a load, which was chosen to bring six trial glasses near their measured densities. So fast a quench leaves more disorder than a real glass has, and the composition may really crystallise or unmix.", "cell": "Number 3 of 6. One cell's values scatter about the glass's.", "atoms_in_the_cell": {"Ge": 15, "Sb": 20, "Se": 65}, "structure": {"method": "A learned potential's quench, last relaxed in r²SCAN+rVV10 by our DFT code.", "cubic_cell_side_angstrom": 14.482, "positions_angstrom": {"Ge": [[8.95, 0.16, 7.23], [2.27, 3.4, 14.04], [1.39, 9.02, 3.24], [12.82, 7.47, 4.69], [1.06, 1.11, 1.98], [4.96, 1.79, 12.28], [12.05, 1.24, 2.06], [3.3, 9.61, 10.32], [1.05, 1.53, 5.69], [10.7, 1.32, 9.96], [1.41, 8.82, 13.63], [9.7, 6.57, 2.71], [8.67, 6.73, 10.88], [4.23, 3.56, 4.82], [6.92, 5.55, 3.15]], "Sb": [[7.16, 8.56, 8.4], [10.55, 11.04, 11.71], [7.37, 11.18, 0.76], [3.16, 11.79, 3.27], [11.37, 11.17, 0.73], [11.73, 7.16, 7.86], [9.1, 3.0, 1.0], [1.69, 12.32, 7.85], [5.12, 0.7, 6.4], [0.68, 5.21, 7.43], [14.3, 10.32, 11.03], [11.4, 4.2, 12.46], [13.8, 0.56, 12.95], [7.98, 11.26, 5.87], [13.81, 0.22, 8.58], [9.65, 13.46, 3.52], [4.63, 13.52, 14.19], [4.01, 4.81, 8.96], [4.02, 9.83, 6.43], [6.14, 8.36, 12.78]], "Se": [[11.48, 8.13, 2.82], [7.55, 0.76, 5.47], [5.91, 0.04, 9.36], [4.83, 1.51, 3.87], [13.83, 12.74, 6.87], [0.73, 9.96, 1.11], [10.36, 13.05, 6.19], [11.55, 1.17, 14.22], [4.39, 12.24, 5.5], [10.97, 6.52, 11.34], [6.25, 11.88, 12.95], [9.2, 1.09, 11.76], [3.77, 9.18, 3.39], [9.28, 10.83, 3.64], [13.89, 2.74, 2.34], [12.04, 5.53, 5.73], [0.53, 13.88, 0.45], [1.87, 3.65, 4.88], [9.28, 9.81, 7.56], [1.25, 14.33, 3.97], [8.92, 3.4, 12.01], [2.85, 6.81, 13.74], [14.18, 7.92, 12.38], [7.99, 13.45, 9.08], [7.61, 7.6, 2.1], [0.78, 10.91, 4.46], [12.89, 9.06, 6.41], [11.51, 13.66, 9.57], [2.24, 0.62, 7.55], [4.8, 7.34, 0.45], [3.13, 2.05, 1.29], [0.9, 13.01, 10.21], [3.03, 6.58, 7.4], [4.7, 5.74, 3.99], [10.25, 2.23, 3.26], [0.4, 2.94, 12.71], [5.97, 12.76, 2.22], [6.35, 8.96, 5.66], [6.13, 2.24, 10.2], [5.35, 3.37, 6.93], [7.24, 6.01, 12.63], [6.72, 3.76, 1.64], [8.82, 5.39, 4.6], [1.31, 9.27, 9.07], [4.12, 4.0, 12.67], [9.36, 12.9, 0.48], [8.08, 6.06, 8.68], [13.72, 6.3, 9.25], [10.27, 9.34, 13.7], [12.03, 9.97, 9.8], [3.42, 0.12, 11.91], [6.33, 1.02, 14.04], [10.54, 5.18, 0.98], [9.76, 2.25, 7.99], [0.53, 6.91, 3.86], [12.62, 12.03, 13.1], [1.59, 5.44, 0.71], [4.47, 7.59, 10.86], [12.47, 2.79, 10.51], [12.26, 13.54, 3.0], [1.73, 3.74, 9.34], [8.31, 9.09, 10.87], [4.75, 10.94, 8.95], [13.4, 2.08, 6.34], [2.79, 10.5, 12.54]]}}, "density": {"method": "The volume that VASP's r²SCAN+rVV10 gave after the learned potential's quench.", "known_error": "It was about 4% under the measured density in 32 chalcogenide glasses and films.", "g_per_cm3": 4.73}, "thermal_conductivity": {"method": "Calculated by the harmonic theory of Allen and Feldman, in r²SCAN+rVV10 without spin, by our plane-wave PAW DFT code. That relaxed the cell's atoms again at its volume, to 0.003 eV/Å, and found its force constants by perturbation theory, at 300 eV and Γ. They were interpolated to 4×4×4 wavevectors, with the long-ranged forces of the Born charges. A mode's diffusivity sums its couplings to the others by the heat flux, and we gave that sum's delta function a Gaussian's standard deviation of 0.37 meV, which is four spacings of the lower half of the modes. The modes have Bose–Einstein statistics, and the structure is frozen at every temperature. Anharmonicity, the long free paths of sound waves, any electrons' heat and a film's interfaces are left out.", "known_error": "It usually reads low, and it failed its check on changes. For about 35 chalcogenide glasses and films at room temperature, it gave a median of about 0.75 of the measured value, and 0.6 to 1.15 for eight in ten. Most bulk selenides read about 0.7, as did Ge₂Sb₂Te₅, the best-measured film, while one laboratory's films and two Te-rich glasses mostly read high. It followed the changes among bulk Ge–Ga–Se glasses, but among like tellurides it did worse than assuming none. Other temperatures are unchecked, and many such glasses soften or crystallise below 600 K.", "at_300_k_w_per_m_k": 0.156, "along_x_y_and_z_at_300_k_w_per_m_k": [0.175, 0.134, 0.159], "by_temperature_w_per_m_k": {"100 K": 0.14, "150 K": 0.149, "200 K": 0.153, "250 K": 0.155, "300 K": 0.156, "400 K": 0.157, "500 K": 0.158, "600 K": 0.158}}, "dielectric_response": {"method": "Perturbation theory in r²SCAN+rVV10 by our DFT code, on one shifted k-point, with the ions' part from the harmonic modes at Γ. One soft mode can dominate that part in a cell.", "known_error": "These weren't checked against measurements, and defect levels in a quenched cell's gap can inflate them. In 99 chalcogenide cells the electronic constant was a median 6% above that of a method in VASP, and the static one 9%.", "electronic_dielectric_constant": 8.37, "static_dielectric_constant": 17.7, "mean_born_charges_e": {"Ge": 2.54, "Sb": 3.23, "Se": -1.58}}, "run_times": ["r²SCAN+rVV10 relaxation, perturbation theory with a field and Allen–Feldman sums in our DFT code (100 atoms): 1,105 s on 16 vCPUs (AMD EPYC)."]}